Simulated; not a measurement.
{"what": "The passage of one Ar atom from the gas through graphene with a four-atom hole (one C and its three neighbours).", "series": ["Gases through graphene with a four-atom hole (one C and its three neighbours) (the gas changes)", "Ar through openings in graphene (the opening changes)"], "method": "Plane-wave PAW DFT in VASP 6.6.1, with Gaussian smearing of 0.05 eV, and a correction of the energy for the cell's dipole. Structures, and every value that names no other method, are from r²SCAN+rVV10 on a shifted 2×2 k-mesh, at its own lattice constant. Structures, paths and vibrations are on quicker settings (450 eV, coarser grids and softer datasets), and the values under energies are single points at 500 eV. At each minimum and top the next lower total moment was tried too. So was the next higher, if the free guest and the empty sheet have that much, if moments were opposed, or if the gap for turning a spin was under 1.2 eV. Where a low-lying state had two or more unpaired electrons on separate atoms, one start with those opposed was tried as well. The values of HSE06+D3(BJ), rev-vdW-DF2, RPBE+D3(0) are single points at those structures, from r²SCAN+rVV10's lowest spin state and any of another total within 0.4 eV, and not their own minima or saddles. D3 is added by the library dftd3, with no three-body term. Each value under energies includes the change that r²SCAN+rVV10 gave on a shifted 4×4 k-mesh. The periodic cell is neutral, with one guest, and the sheet free-standing, with no substrate or field. Spin is collinear, with no spin–orbit coupling. Energies are static, with no zero-point or thermal terms, except where they say so.", "search": "The learned potential PET-MAD-S 1.6 proposed the structures. It relaxed the gas from 36 random places and turns within the sheet, each at a fixed height and within 2.7 Å of the defect's middle, and from ten above it. From 1 of the lowest of those in which the gas and the sheet stayed whole, it pulled the gas out to both sides, which gave 1 whole way through. r²SCAN+rVV10 followed the lowest from end to end, by our own optimiser: each image was relaxed across the path, with a spring to its proposed place, and the saddles of any highest humps were then converged with no spring. A saddle's order was tested only in the gas's own vibrations. Minima were relaxed in r²SCAN+rVV10 with every atom free and the cell fixed. No way was tried on which the gas comes out in pieces or changes atoms with the sheet, and reactions weren't searched for, so a lower route or minimum may exist.", "lab_check": "This kind missed four of its five marks against measurements, in r²SCAN+rVV10, one of them only for want of two rates. The barriers out of bilayer silica's cage for Ar, Kr and Xe are 1% under, 11% over and 22% over those that we infer from release temperatures on Ru (Zhong et al., Adv. Funct. Mater. 29, 1806583), so their rise from Ar to Xe is 57% too steep. Ten wells on graphene are 19% deeper in all than values scaled from graphite's, and neon's twice as deep. Three wells' heights are within 4%. Of twelve measured limits on rates through perfect sheets, ten are met, and for two we have no rate. We found no measured barrier for a known vacancy, boundary or hole, so those are unchecked.", "known_errors": "The search can miss a lower path or minimum. Eight random cases were searched again, harder and from another seed: seven gave the same within 2 meV, and one a top 16% higher. In cells 1.8 times as large, three cases on graphene and h-BN had tops and wells within 7%. The other functionals are at the main one's lattice constant, so part of their spread is strain. In graphene and h-BN, RPBE gains about 0.8 eV for each Å by which the sheet's bonds lengthen in all, which can be most of a low barrier, and rev-vdW-DF2 a third of that. On the chalcogenides that turns the relaxations' noise into up to 0.01 eV, or all of helium's well. ", "definitions": "Energies count from the free, relaxed gas and the empty sheet, unless they say otherwise. The path runs from above the sheet to below it. A height is that of the gas's centre of mass over the sheet's middle plane, as that lies about the opening. A well is a minimum in which the gas is whole, and none of its atoms lies within 1.2 times their covalent radii's sum of one of the sheet's. A minimum that fails that test counts as bonded, but for a noble gas's. The energy that is simply called the well's is that of the lowest before the path's first hump, or where the faces are alike, of any deeper one after its last, whose mirror image would come first. One within the opening is any between the first and last humps, and can lie outside the sheet. The contacts are the shortest, and the tightest for the atoms' covalent radii, and needn't be whole shells. An element's widening is the mean move, away from the gas and within the sheet's plane, of its atom that is nearest to the gas and any up to 0.3 Å further.", "empty_sheet": {"cell": "C68", "lattice_constant_A": 2.456, "faces_are_alike": true, "widest_straight_channel_radius_to_the_nuclei_A": 2.25, "buckling_A": 0.0, "cell_moment_muB": {"r²SCAN+rVV10": 1.0, "HSE06+D3(BJ)": 1.0, "rev-vdW-DF2": 0.01, "RPBE+D3(0)": 0.01}, "about_the_moments": "On the finer k-mesh r²SCAN+rVV10 gives the cell 1.22 μB, so these moments come partly from the coarser one.", "about": "It was relaxed from the lowest form that an earlier search, in our DFT code, had found from starts near the plain cut. One whose atoms have hopped to other sites could be lower.", "largest_move_as_the_opening_relaxed_A": 0.43}, "free_gas": {"moment_muB": 0}, "outcome": "In r²SCAN+rVV10 the cell's moment at the top isn't that of the empty sheet and the free gas, so the top and any rate assume that the spin changes freely on the way.", "energies": {"top_over_the_free_gas_eV": {"r²SCAN+rVV10": 4.8, "HSE06+D3(BJ)": 4.92, "rev-vdW-DF2": 5.07, "RPBE+D3(0)": 5.87}, "well_over_the_free_gas_eV": {"r²SCAN+rVV10": -0.113, "HSE06+D3(BJ)": -0.095, "rev-vdW-DF2": -0.097, "RPBE+D3(0)": -0.072}, "top_over_the_well_eV": {"r²SCAN+rVV10": 4.91, "HSE06+D3(BJ)": 5.02, "rev-vdW-DF2": 5.17, "RPBE+D3(0)": 5.95}}, "agreement": {"top_over_the_free_gas": "The 4 functionals span 1.07 eV (22% of r²SCAN+rVV10's value), and agree on the sign.", "well_over_the_free_gas": "The 4 functionals span 0.041 eV (36% of r²SCAN+rVV10's value), and agree on the sign."}, "the_gas's_vibrations_per_cm": {"about": "Harmonic, with the sheet held still, and negative where imaginary. Those under about 100 are within the noise.", "at_the_top": [388, 392], "along_the_path": -191}, "what_zero_point_energy_would_add_to_the_top_eV": 0.048, "rates": {"about": "Passages a second through one opening, from the gas at 1 bar, by harmonic transition-state theory with no tunnelling: the prefactor times exp(−top/kT). The prefactor has the ideal gas's free energy, and its vibrations and zero-point energy, free and at the top, with the sheet held still and soft or imaginary modes taken as at least 50 cm⁻¹. It counts one saddle, however many alike there are, and assumes that the opening is empty, so it's rough, by a factor of ten or more. A method whose rate would exceed that at which the gas arrives at the channel is left out.", "at_25_C": {"the_gas's_entropy_J_per_mol_K": 155, "log10_of_arrivals_per_s": 8.6, "log10_of_the_prefactor_per_s": 5.1, "log10_of_the_rate_per_s": {"r²SCAN+rVV10": -76.0, "HSE06+D3(BJ)": -78.0, "rev-vdW-DF2": -80.6, "RPBE+D3(0)": -94.1}, "spread_in_decades": 18.1}, "at_400_C": {"the_gas's_entropy_J_per_mol_K": 172, "log10_of_arrivals_per_s": 8.4, "log10_of_the_prefactor_per_s": 5.4, "log10_of_the_rate_per_s": {"r²SCAN+rVV10": -30.5, "HSE06+D3(BJ)": -31.4, "rev-vdW-DF2": -32.6, "RPBE+D3(0)": -38.6}, "spread_in_decades": 8.0}}, "well_before_the_top": {"height_A": 2.92, "from_the_axis_A": 0.01, "closest_contacts_A": ["Ar to C 3.69", "Ar to C 3.69", "Ar to C 3.69", "Ar to C 3.69", "Ar to C 3.69", "Ar to C 3.70"], "bader_charge_e": -0.01, "largest_move_of_a_sheet_atom_A": 0.0, "cell_moment_muB": {"r²SCAN+rVV10": 1.0, "HSE06+D3(BJ)": 1.0, "rev-vdW-DF2": 0.0, "RPBE+D3(0)": 0.01}}, "top_of_the_path": {"height_A": 0.0, "from_the_axis_A": 0.0, "closest_contacts_A": ["Ar to C 2.42", "Ar to C 2.42", "Ar to C 2.42", "Ar to C 2.42", "Ar to C 2.42", "Ar to C 2.42"], "bader_charge_e": -0.02, "widening_A": {"C": 0.18}, "largest_move_of_a_sheet_atom_A": 0.23, "cell_moment_muB": {"r²SCAN+rVV10": 2.0, "HSE06+D3(BJ)": 2.0, "rev-vdW-DF2": 1.13, "RPBE+D3(0)": 1.89}, "energy_of_deforming_the_sheet_alone_eV": 1.01}, "path": {"about": "In r²SCAN+rVV10 on the quicker settings and the coarser mesh, with the smearing's entropy. Here energies count from the first image, in which the gas is already near the sheet, at about -0.11 eV from the free gas. The images include the saddles that were climbed. The others are only roughly relaxed, on springs, and can lie a few per cent over those. Of two humps that mirror each other only one was climbed.", "images_height_A": [3.0, 2.45, 1.9, 1.36, 0.82, 0.0, -0.82, -1.36, -1.91, -2.45, -3.0], "images_eV": [0.0, 0.06, 0.46, 1.56, 3.31, 4.95, 3.3, 1.55, 0.46, 0.06, 0.0], "images_cell_moment_muB": [1.0, 1.0, 1.0, 2.0, 2.0, 2.0, 2.0, 2.0, 1.0, 1.0, 1.0], "saddles": [{"height_A": 0.0, "eV": 4.95}]}, "structures": {"about": "Cartesian positions in Å, from r²SCAN+rVV10, of the guest and then of 24 of the sheet's atoms about its way.", "cell": [[14.737, 0.0, 0.0], [-7.368, 12.762, 0.0], [0.0, 0.0, 14.0]], "empty": ["C -0.87 2.08 0.00", "C -1.16 3.49 0.00", "C 2.44 -4.19 0.00", "C 1.37 -1.79 0.00", "C 2.45 -2.76 0.00", "C 2.23 -0.29 0.00", "C 3.61 -0.74 0.00", "C 0.87 2.08 0.00", "C 2.08 1.20 0.00", "C 0.00 4.28 0.00", "C 1.16 3.50 0.00", "C 3.71 -2.14 0.00", "C 4.84 -0.02 0.00", "C 3.50 2.02 0.00", "C -3.61 -0.74 0.00", "C -2.44 -4.19 0.00", "C -3.71 -2.14 0.00", "C -2.45 -2.76 0.00", "C -2.24 -0.29 0.00", "C -3.50 2.02 0.00", "C -2.09 1.21 0.00", "C 0.00 -4.04 0.00", "C -1.37 -1.79 0.00", "C 0.00 -2.41 0.00"], "well_before_the_top": ["Ar -0.01 0.00 2.92", "C -0.87 2.08 0.00", "C -1.16 3.49 0.00", "C 2.44 -4.19 0.00", "C 1.37 -1.79 0.00", "C 2.45 -2.76 0.00", "C 2.23 -0.29 0.00", "C 3.61 -0.74 0.00", "C 0.87 2.08 0.00", "C 2.08 1.20 0.00", "C 0.00 4.28 0.00", "C 1.16 3.50 0.00", "C 3.71 -2.14 0.00", "C 4.84 -0.02 0.00", "C 3.50 2.02 0.00", "C -3.61 -0.74 0.00", "C -2.44 -4.19 0.00", "C -3.71 -2.14 0.00", "C -2.45 -2.76 0.00", "C -2.24 -0.29 0.00", "C -3.50 2.02 0.00", "C -2.09 1.21 0.00", "C 0.00 -4.04 0.00", "C -1.37 -1.79 0.00", "C 0.00 -2.41 0.00"], "top_of_the_path": ["Ar 0.00 0.00 0.00", "C -1.07 2.17 0.00", "C -1.20 3.55 0.00", "C 2.46 -4.24 0.00", "C 1.35 -2.01 0.00", "C 2.47 -2.82 0.00", "C 2.42 -0.16 0.00", "C 3.68 -0.73 0.00", "C 1.07 2.17 0.00", "C 2.27 1.31 0.00", "C 0.00 4.30 0.00", "C 1.20 3.55 0.00", "C 3.73 -2.15 0.00", "C 4.90 -0.01 0.00", "C 3.58 2.07 0.00", "C -3.68 -0.73 0.00", "C -2.46 -4.24 0.00", "C -3.73 -2.15 0.00", "C -2.47 -2.82 0.00", "C -2.42 -0.16 0.00", "C -3.58 2.07 0.00", "C -2.27 1.31 0.00", "C 0.00 -4.14 0.00", "C -1.35 -2.01 0.00", "C 0.00 -2.62 0.00"]}, "run_times": ["r²SCAN+rVV10 relaxations of the perfect sheet's unit in VASP, at eight lattice constants (2 atoms): 292 s on 8 vCPUs (AMD EPYC).", "r²SCAN+rVV10 relaxation in VASP, with any trials of other spin states, 4 runs (68 to 69 atoms): 3,877 to 10,346 s each on 16 vCPUs (AMD EPYC, Intel Xeon).", "a search for resting places and paths, by the learned potential PET-MAD-S 1.6 (69 atoms): 206 s on 8 vCPUs (AMD EPYC).", "r²SCAN+rVV10 relaxation of one image across its path, in VASP, 12 runs (69 atoms): 447 to 5,861 s each on 16 vCPUs (AMD EPYC).", "r²SCAN+rVV10 search for a saddle in VASP, with the guest's vibrations and any trials of other spin states there (69 atoms): 7,212 s on 16 vCPUs (AMD EPYC).", "single points in VASP, with any trials of other spin states, by r²SCAN+rVV10, rev-vdW-DF2, RPBE+D3(0), 3 runs (68 to 69 atoms): 7,617 to 16,612 s each on 16 vCPUs (AMD EPYC, Intel Xeon).", "single points in VASP, with any trials of other spin states, by r²SCAN+rVV10, HSE06+D3(BJ), 3 runs (68 to 69 atoms): 8,028 to 8,887 s each on 32 vCPUs (AMD EPYC, Intel Xeon).", "single points in VASP, with any trials of other spin states, by r²SCAN+rVV10 (68 atoms): 3,494 s on 16 vCPUs (Intel Xeon).", "single points in VASP, with any trials of other spin states, by r²SCAN+rVV10, rev-vdW-DF2, RPBE+D3(0) (1 atoms): 249 s on 8 vCPUs (AMD EPYC).", "single points in VASP, with any trials of other spin states, by r²SCAN+rVV10, HSE06+D3(BJ) (1 atoms): 208 s on 8 vCPUs (AMD EPYC).", "single points in VASP, with any trials of other spin states, by r²SCAN+rVV10 (1 atoms): 88 s on 8 vCPUs (AMD EPYC)."]}